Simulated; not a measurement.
{"formula": "NbCoRhGa", "space_group": "F-43m", "property": "optical response and colour of a metal", "method": {"name": "r²SCAN", "program": "dft", "known_error": "In our tests on 21 metals, its reflectance near 633 nm missed the measured one by 4 percentage points in the median, but by 19 to 28 in copper, TiN and AuAl₂, and in an earlier test by 38 in VN."}, "notes": ["The spectrum is that of independent particles, without local fields or spin–orbit coupling. The free electrons' damping isn't calculated, but taken as 0.1 eV. The transitions between bands are smeared by 0.1 eV, and their lifetimes, which would smooth peaks and dips, are left out.", "A reflectance is a flat surface's at normal incidence, and the colour is that of its mirror reflection in daylight. They and ε are means over polarisations. The film is free-standing and has that mean ε, and the sunlight is AM1.5G. The sphere is far smaller than the wavelength, and a value for a range is a mean over photon energy. The dip is the lowest clear local minimum from 390 to 750 nm, and its place is only rough.", "These are the figures of the magnetic order that is given, and can change much with that order. The plasma energy and colour can be far off if the moments are false.", "The remaining notes are on the crystal's structure and ground state.", "r²SCAN puts the magnetic metals Cr, Fe and Co too low in energy beside many of their compounds, so one that has been made can seem unstable, most of all where that element is among its competing phases.", "r²SCAN can give a metal moments that are too large, or that the real one lacks, and can choose the wrong order."], "caution": "Some of these results are doubtful; see the notes after them.", "values": {"unscreened_plasma_energy_of_free_electrons_eV": null, "lowest_plasmon_eV": null, "interband_onset_eV": 0.71, "reflectance_percent": {"450 nm": 55, "550 nm": 57, "633 nm": 53, "650 nm": 52}, "permittivity_at_633_nm": {"ε1": 27, "ε2": 23}, "dip_in_reflectance": {"wavelength_nm": 720, "reflectance_percent": 51}, "interband_ε2": {"0.5 eV": 0.18, "0.75 eV": 2.2, "1 eV": 14, "1.25 eV": 27, "1.5 eV": 24, "2 eV": 25, "3 eV": 26, "5 eV": 11}, "colour_CIELAB": {"L*": 79, "a*": -1, "b*": 1, "C*": 2}, "sunlight_absorbed_by_an_opaque_piece_percent": 46, "daylight_through_a_10_nm_film_percent": 13, "absorption_of_a_small_sphere_in_water_um2_per_um3": {"400 to 700 nm": 6.6, "700 to 1350 nm": 2.1}, "mean_interband_ε2_from_800_to_2500_nm": 14}, "structure": {"cell": {"a": 6.1}, "sites": [["Nb", "4a", 0, 0, 0], ["Co", "4c", 0.25, 0.25, 0.25], ["Rh", "4d", 0.75, 0.75, 0.75], ["Ga", "4b", 0.5, 0.5, 0.5]], "relaxed_in": "r²SCAN", "starting_structure": "a calculated one from the Open Quantum Materials Database"}, "ground_state": {"method": "r²SCAN", "program": "dft", "energy_above_hull_meV_per_atom": 26, "magnetic_order": "ferromagnetic"}, "notes_on_the_results": {"notes": ["In this method it is a semimetal, whose few free carriers depend on how the Fermi level is smeared. Their plasma energy comes out about 1.0 eV, which is too rough to count as a value, and the plasmon gets none either.", "Up to 8 eV, the mean ε₂ of the transitions between bands has local peaks of 26 at 1.3 eV and 32 at 2.2 eV. It first reaches 1 at 0.71 eV.", "The absorption of a small sphere of it in water has no strong, clear peak between 0.5 and 5 eV, but rises to 49 μm² per μm³ by 5 eV. The sphere's plasmon needs ε₁ near −3.5 and a small ε₂."]}, "run_times": {"this_property": ["r²SCAN single point with independent-particle optics (4 atoms, 16×16×16 k-mesh, 66 bands, k·p interpolation between the k-points, spin-polarised): 3.5 min on 4 vCPUs (Intel Xeon)."]}}